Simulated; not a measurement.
{"formula": "K2LiAlH6", "space_group": "R-3m", "property": "orbital make-up of the electronic states", "method": {"name": "r²SCAN, with Löwdin's projections of the states", "program": "our DFT code", "known_error": "In our tests on 61 crystals, our DFT code and VASP agreed within 0.05 eV on a centre and 1 point on a share nine times in ten, but another choice of orbitals often changes a share by 10 to 60% of itself, and typically moves a centre by 0.1 eV, or by 0.3 for an early metal's d and 0.7 for a metal's p."}, "notes": ["Our DFT code projects the states on free atoms' orbitals, made orthogonal by Löwdin's method, and our own script averages over energy, so counts and shares are approximate.", "A shell's centre is the mean energy of the middle 80% of its filled states, over all its element's atoms, and its marks are the means around their 10% and 90% points. Its count includes its share of the bonds, so a formally empty shell has one too.", "Energies are from the valence-band top, and states are counted down to −12 eV, or −17 for K 3p and Al 3p. A shell may have gaps between its marks, so its centre is a mean and needn't be a level. Weight in a distant band can pull a mark far out, and the centre too.", "The shares of the highest filled and the lowest empty state are means over any states that are degenerate with them. Those within 0.3 eV can differ, since a flatter band nearby can outweigh that state.", "The remaining notes are on the crystal's structure and ground state.", "The gap in r²SCAN is typically 20 to 30% too narrow, by our tests."], "caution": "Some of these results are doubtful; see the notes after them.", "structure": {"cell": {"a": 5.564, "c": 27.142}, "sites": [["K", "6c", 0, 0, 0.127], ["K", "6c", 0, 0, 0.2863], ["Li", "6c", 0, 0, 0.4075], ["Al", "3a", 0, 0, 0], ["Al", "3b", 0, 0, 0.5], ["H", "18h", 0.1445, 0.8555, 0.4608], ["H", "18h", 0.1512, 0.8488, 0.0372]], "relaxed_in": "r²SCAN", "starting_structure": "a calculated one from the Materials Project"}, "values": {"filled_shells": {"K 3p": {"electrons_per_atom": 6.0, "centre_eV": -13.11, "lower_mark_eV": -13.3, "upper_mark_eV": -13.0}, "Al 3p": {"electrons_per_atom": 2.2, "centre_eV": -2.9, "lower_mark_eV": -4.0, "upper_mark_eV": -2.4}, "H 1s": {"electrons_per_atom": 1.4, "centre_eV": -2.19, "lower_mark_eV": -5.3, "upper_mark_eV": -0.5}}, "shares_within_0.3_eV_of_the_valence_band_top_percent": {"H 1s": 97, "the rest": 3}, "shares_within_0.3_eV_of_the_conduction_band_bottom_percent": {"H 1s": 1, "Al 3p": 1, "the rest": 98}, "shares_of_the_highest_filled_state_percent": {"H 1s": 98, "the rest": 2}, "shares_of_the_lowest_empty_state_percent": {"the rest": 100}}, "ground_state": {"method": "r²SCAN", "program": "our DFT code", "energy_above_hull_meV_per_atom": 0, "magnetic_order": "none"}, "notes_on_the_results": {"notes": ["The highest energy at which K 3p holds most of the states is −12.90 eV, and the next band begins 6.05 eV above that.", "The rest of the states lies in shells that aren't named, such as most elements' outer s, or in no orbital, as between the atoms. At the conduction-band bottom it is so large that the named shells are a poor description. Most metals' empty p shells aren't projected on, so their neighbours' counts and shares take in part of that weight."]}, "run_times": {"this_property": ["Our DFT code, r²SCAN single point with density of states (20 atoms, 6×6×6 k-mesh, 12×12×12 k-mesh for the density of states): 14 s on 16 vCPUs (AMD EPYC)."]}}